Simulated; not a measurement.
{"formula": "Rb3PuF6", "space_group": "P2_1/c", "property": "electric field gradients and quadrupole couplings", "method": {"name": "r²SCAN+U (U = 1 eV on Pu)", "program": "dft", "known_error": "In our tests on 74 crystals, none a known magnet or with a U, 83 quadrupole couplings lay typically 10% from the measured ones, but small ones can be far off, and in four salts with nearly degenerate d orbitals Fe's Mössbauer splittings were mostly 1.6 to 3 times too large."}, "notes": ["The gradients are for atoms at rest. Vzz is the tensor's principal value of largest size. A coupling is the size of eQVzz/h, for the isotope's tabulated quadrupole moment Q (Stone, IAEA, INDC(NDS)-0833, 2021). A site's number counts its element's sites in the structure's order.", "Spin–orbit coupling is left out, which can move the gradients at and beside Pu. In our tests it moved some heavy elements' by next to nothing, and Bi's in Bi₂Se₃ by over half.", "The gradients are those of the magnetic state, whose order, uneven filling of the orbitals or slight distortion can give a site a gradient or an asymmetry that the structure's symmetry forbids. Where it makes a site's atoms differ, the largest is given. An NQR line leaves out the hyperfine field of that order, which would split it.", "The remaining notes are on the crystal's structure and ground state.", "With spin–orbit coupling a gap in r²SCAN+U is usually too narrow, so it needn't be nearer the real one than the gap without.", "r²SCAN+U can choose the wrong magnetic order, or give one to a crystal that really has none."], "caution": "The crystal's structure or ground state is in some doubt; see the notes after the results.", "values": {"sites": {"Rb1": {"Vzz_1e21_V_per_m2": -2.21, "asymmetry": 0.44, "Vzz_axis": "at 29° to its shortest bond (to F)", "isotope": "87Rb", "quadrupole_coupling_size_MHz": 7.15, "highest_NQR_line_MHz": 3.69}, "Rb2": {"Vzz_1e21_V_per_m2": 3.73, "asymmetry": 0.78, "Vzz_axis": "at 80° to its shortest bond (to F)", "isotope": "87Rb", "quadrupole_coupling_size_MHz": 12.0, "highest_NQR_line_MHz": 6.6}, "Pu": {"Vzz_1e21_V_per_m2": null}, "F1": {"Vzz_1e21_V_per_m2": 1.16, "asymmetry": 0.68}, "F2": {"Vzz_1e21_V_per_m2": 1.4, "asymmetry": 0.61}, "F3": {"Vzz_1e21_V_per_m2": 0.55, "asymmetry": 0.24}}}, "structure": {"cell": {"a": 6.673, "b": 6.918, "c": 11.541, "beta": 124.71}, "sites": [["Rb", "2a", 0, 0, 0], ["Rb", "4e", 0.2256, 0.0527, 0.7477], ["Pu", "2d", 0.5, 0, 0.5], ["F", "4e", 0.1728, 0.1854, 0.4406], ["F", "4e", 0.2485, 0.7367, 0.4252], ["F", "4e", 0.4002, 0.0651, 0.2756]], "relaxed_in": "r²SCAN+U (U = 1 eV on Pu)", "starting_structure": "a calculated one from the Alexandria database"}, "ground_state": {"method": "r²SCAN+U", "program": "dft", "energy_above_hull_meV_per_atom": 32, "magnetic_order": "ferromagnetic", "kind_of_order_is_decided_in_this_method": false}, "notes_on_the_results": {"notes": ["In 10²¹ V/m², Vzz comes out as +16.2 (asymmetry 0.33) at Pu. That isn't given as a value, since the f shell may be partly filled, and this calculation can't be relied on for which of its orbitals are filled.", "The remaining notes are on the crystal's structure and ground state.", "The ground state's moments on plutonium are the spins alone, without the orbital moments that spin–orbit coupling brings. The real moments on plutonium, and their order, may be quite different, or they may vanish.", "The magnetic order is undecided, since the lowest states are too close to rank with confidence.", "The electrons with a U may settle in several states, and this is the lowest that a search found in this cell."]}, "run_times": {"this_property": ["r²SCAN+U single point with electric field gradients (20 atoms, 100 k-points, spin-polarised): 78 s on 16 vCPUs (Intel Xeon)."]}}